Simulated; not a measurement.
{"formula": "AgGaTe2", "space_group": "I-42d", "property": "the optical frequencies, with the atoms that move in each", "method": {"name": "lattice dynamics at Γ, starting from the crystal as relaxed in PBE", "program": "our DFT code", "run_in": "PBE", "as_run": ["Our DFT code calculated the vibrations at Γ by perturbation theory in PBE, for the relaxed crystal."], "in_general": "The harmonic frequencies at the zone centre of the primitive cell are calculated in the ground state's own method and magnetic order, for a metal or an insulator. They leave out the longitudinal shift, anharmonicity and the rest of the zone, so they can't show that a crystal is stable. Against 15 or more crystals' measurements, r²SCAN's and HSE06's highest frequency was typically 2 or 3% off, more if soft. Our DFT code gives the force constants, or VASP the forces on displaced atoms, from which our own scripts take them. The scripts impose the crystal's symmetry and the acoustic sum rule, and find the modes."}, "notes": ["Our DFT code calculated the vibrations at Γ by perturbation theory in PBE, for the relaxed crystal."], "structure": {"cell": {"a": 6.409, "c": 12.321}, "sites": [["Ag", "4a", 0, 0, 0], ["Ga", "4b", 0, 0, 0.5], ["Te", "8d", 0.2664, 0.25, 0.125]], "relaxed_in": "PBE", "starting_structure": "a measured one from the Crystallography Open Database"}, "values": {"lowest_optical_vibration_at_Γ_in_cm⁻¹": 31, "highest_vibration_at_Γ_without_the_longitudinal_shift_in_cm⁻¹": 190}, "notes_on_the_results": {"notes": ["Optical vibrations at Γ in cm⁻¹, each with the element that has the largest share of its kinetic energy: 31 (×2, 55% Ag), 51 (41% Ag), 56 (64% Ag), 63 (×2, 49% Te), 107 (×2, 61% Ag), 117 (100% Te), 119 (100% Te), 122 (51% Te), 126 (63% Te), 128 (×2, 60% Te), 129 (100% Te), 180 (×2, 60% Ga), 181 (57% Ga), 189 (78% Ga), 190 (×2, 76% Ga). In a polar crystal these are the transverse frequencies.", "Each element's frequency in cm⁻¹, if one of its atoms moved in every primitive cell, all in step, with the other atoms held, as a root mean square over sites and directions: Ag 85, Ga 157 and Te 115. The root mean square of all the frequencies at Γ, with the three acoustic ones as zero, is 121 cm⁻¹."]}, "run_times": {"this_calculation": ["Our DFT code, PBE DFPT Γ-point phonons with their ground state, 2 runs (8 atoms): 2.1 min (147 k-points) and 5.0 min (600 k-points) on 16 vCPUs (AMD EPYC)."]}}